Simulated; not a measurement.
{"formula": "Sr(SH)2", "space_group": "P-3m1", "property": "one free layer's structure and bands, and the energy to peel it off the crystal", "method": {"name": "r²SCAN+rVV10, with HSE06 for the gap that is marked so", "program": "dft", "known_error": "In our tests its exfoliation energies lay within the wide scatter of measurements for three crystals and 35% under the one measurement for a fourth, the gaps of 11 monolayers were on average a fifth narrower than tunnelling spectra give on a substrate (which itself narrows them), and the ionisation energies of three dichalcogenides were within 0.15 eV of the usual values on a substrate, so that with the narrow gaps their affinities came out 0.4 to 0.6 eV too large, while wide-gap BN's ionisation energy was 1.5 eV too small. Those tests were all without HSE06."}, "notes": ["The layers touch through hydrogen atoms and may be held by hydrogen bonds, which hold none of the crystals in our tests.", "The layer's values leave out spin–orbit coupling.", "The shortest contact between the crystal's layers is H–H.", "The layer was relaxed with about 14 Å of vacuum between its images, keeping its symmetry, and wasn't tested for distortions or unstable vibrations. Its cell is converged to about 0.3% by its stress, with any steps made between relaxations in fixed cells.", "The space group and the ground state are the bulk crystal's, as are the sizes of the errors in the later notes, though their warnings about the method hold for the layer too.", "The remaining notes are on the crystal's structure and ground state.", "The gap in r²SCAN+rVV10 is typically 20 to 30% too narrow, by our tests."], "caution": "Some of these results are doubtful; see the notes after them.", "values": {"exfoliation_energy_meV_per_Å2": 14.3, "exfoliation_energy_meV_per_atom": 53, "layer_band_gap_eV": 4.53, "layer_gap_is_direct": null, "layer_least_direct_gap_eV": 4.54, "layer_least_direct_gap_at": "Γ", "layer_band_gap_hse06_eV": 4.89, "layer_ionisation_energy_eV": 5.51, "layer_electron_affinity_eV": 0.98, "layer_magnetic_order": "none", "layer_thickness_between_outermost_nuclei_Å": 5.42, "layer_strain_when_freed_percent": 0.3, "layer_spacing_in_the_crystal_Å": 5.84, "shortest_contact_between_layers_Å": 2.7}, "structure": {"free_layer": {"layer_group_in_its_standard_setting": "p-3m1", "cell": {"a": 4.637, "b": 4.637, "gamma": 120.0}, "columns": ["element", "x", "y", "height_Å"], "atoms": [["Sr", 0.0, 0.0, 0.0], ["H", 0.3333, 0.6667, -2.708], ["H", 0.6667, 0.3333, 2.708], ["S", 0.3333, 0.6667, -1.368], ["S", 0.6667, 0.3333, 1.368]], "relaxed_in": "r²SCAN+rVV10"}, "bulk_crystal": {"cell": {"a": 4.621, "c": 5.838}, "sites": [["Sr", "1a", 0, 0, 0], ["H", "2d", "1/3", "2/3", 0.4661], ["S", "2d", "1/3", "2/3", 0.236]], "relaxed_in": "r²SCAN+rVV10", "starting_structure": "a calculated one, made by putting other elements into a structure from the Materials Project or the Crystallography Open Database and relaxing it with the learned potential PET-OMat"}}, "ground_state": {"method": "r²SCAN+rVV10", "program": "dft", "energy_above_hull_meV_per_atom": 41, "magnetic_order": "none"}, "notes_on_the_results": {"notes": ["The layer's gap comes out indirect, with its valence top at Γ and its conduction bottom at M, but by under 0.1 eV, too little for the method to settle.", "In HSE06, by the DFT code, at the same positions and without spin–orbit coupling, the layer's gap is 4.89 eV, direct or nearly so. The crystal's gap in HSE06 is 4.56 eV."]}, "run_times": {"this_property": ["r²SCAN+rVV10 single point, 8 runs (5 atoms): from 3 s to 7 s (both of those: 5×5×5 k-mesh) on 4 vCPUs, summing to 40 s.", "r²SCAN+rVV10 relaxation in a fixed cell, 4 runs (5 atoms): from 8 s (5×5×5 k-mesh, 3 steps) to 19 s (25 k-points, cell with vacuum, 4 steps) on 4 vCPUs (Intel Xeon), summing to 50 s.", "r²SCAN+rVV10 single point with band energies, 2 runs (5 atoms, 25 k-points, cell with vacuum): 9 s (bands at 20 k-points) and 18 s (bands at 50 k-points) on 4 vCPUs (Intel Xeon).", "HSE06 single point with band energies, 2 runs (5 atoms): 10 s (16 k-points, bands at 4 k-points, cell with vacuum) and 10 s (4×4×4 k-mesh, bands at 1 k-point) on 16 vCPUs (Intel Xeon).", "Together these used 13 vCPU-minutes."]}}